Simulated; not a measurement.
{"series": "Guests making the same hops into vacancies of amorphous W₃₉Si₂₃N₃₈, in which only the guest changes", "guest": "Rh", "host": "amorphous W₃₉Si₂₃N₃₈", "what": "One Rh atom on a site of W, hopping into a vacancy of that site's element beside it. A real glass needn't diffuse by vacancies, which can close up, above all when it's warm.", "method": "Plane-wave PAW DFT in our DFT code, in neutral cells at the host's own lattice, with a Gaussian smearing of 0.1 eV and no vibrational terms. r²SCAN relaxed the atoms to about 0.025 eV/Å, and ran climbing-image elastic bands to 0.06, at the one k-point (¼, ¼, ¼) and without the program's default test that a top has only one unstable direction. Its energies are single points with a search for lower electronic states, on a shifted 2×2×2 mesh, with a smooth cutoff centred on 510 eV, and are extrapolated to no smearing. PBEsol and RPBE have the same structures, scaled to the host's volume in that functional, with no relaxation or search of their own, so a very low barrier can come out negative. They start from r²SCAN's state, or for a foreign guest from V to Ni afresh, with a moment on it.", "search": "The learned potential PET-MAD-S 1.6 tried 24 random vacancies, each with up to three of its nearest like atoms. 21 stayed open at both ends of a hop with a barrier, and each took its easiest such hop. r²SCAN ran 12 of them for the host's own atom, and these are among those that it confirmed. So they aren't a fair sample of all its sites, and probably favour that atom over a guest. A guest starts from that atom's band. The potential also relaxed three bowed paths for it, and r²SCAN ran the lowest that went another way, if that was about as low. Other neighbours' hops, and the vacancy's way back round the guest, weren't tried.", "definitions": "The substitution energy is that of exchanging a host atom for the guest, with both elements as reservoirs. It and the binding count from any lower state to which the host relaxed once its atom was put back (host_settled_by_eV). A vacancy's formation energy is against its own element too. The binding is positive where the guest makes the vacancy cheaper to form. The barrier is the path's top over its start. The activation over the host's own atom is the guest's barrier, less that atom's on the same hop and less the binding. An element's reference is its crystal, relaxed in each functional: face-centred cubic Rh; body-centred cubic W. A rate is (kT/h) exp(−barrier/kT), with that prefactor assumed, for a guest that is already at the start. It ignores the hop back, and so is no rate of diffusion. Neighbours lie within 0.45 Å of the sum of the two covalent radii. Charges and volumes are Bader's, and are null where the program warned of unstable basins at or beside the guest, and for Be, whose charges proved erratic. Moments are Hirshfeld's, and in a host that is otherwise no magnet a small one on the cell alone may be an artefact. atoms_near lists those within 3.6 Å of the guest, by their x, y and z from it in Å. band is at the one k-point, and gives each image's distance of the guest from its start in Å, and its energy in eV. Of the other bands, an unfinished one was usually stopped as too high, so its top is no saddle, and one to no well ends under 0.05 eV below its top. band's_warnings are the program's own codes. estimated_change_at_a_relaxed_volume_eV comes from the pressures and the bulk modulus, and isn't included in any value.", "lab_check": "This sort of host hasn't been checked. In metallic glasses, changes between guests in the main method's mean activation over the host's own atom missed those in measured activation energies of diffusion by 105% of their size.", "known_errors": "Sites differ, and one guest's barriers in one host scatter by a median 60% of their mean. A missed path leaves a barrier too high. Twice as many bowed paths from another seed moved 48 barriers by a mean of 0.000 eV (0.0% of their mean size). Going from the one k-point to the mesh moved 1309 barriers of voids and vacancies by a mean of 0.05 eV (5% of their mean size), and a 3×3×3 mesh then moved 16 voids' barriers by a mean of 0.02 eV (1% of their mean size). VASP's r²SCAN, on the same structures, differed from 23 barriers by a mean of 0.005 eV (0.5% of their mean size). The test of a top's order left 13 voids' barriers unchanged, 12 of them in metallic glasses. Three more, in trial cells of nitrides, gave no comparison, as the repeat found a lower start. No larger cell was tried.", "the_host": {"cells": "3 periodic cells with no surface, chosen from four or five for a low energy and no strong Bragg peak, though so small a cell can be partly ordered or demixed. Learned potentials quenched them from the melt (NEP89, under 1 GPa, at about 7 and 30 K/ps), with springs to keep hot anions from pairing. The learned PET-MAD-S 1.6 annealed each briefly and kept whichever of 330 or more local disturbances, swaps of unlike atoms among them, lowered it, and r²SCAN relaxed it to about zero stress. Such a glass can still settle further, and a deposited film can be more porous, less pure or crystalline.", "atoms_in_a_cell": {"N": 43, "Si": 26, "W": 43}, "in_r²SCAN_without_spin": {"density_g_cm3": 10.99, "one_cell's_rough_bulk_modulus_GPa": 190, "states_at_the_Fermi_level_per_eV_and_atom": 0.27, "mean_Bader_charges_e": {"N": -1.89, "Si": 1.61, "W": 0.91}}}, "over_the_hops": {"on_W_sites": {"substitution_energy_eV": {"count": 4, "mean": {"r²SCAN": -0.54, "PBEsol": -0.4, "RPBE": -0.5}, "r²SCAN's_range": [-0.97, 0.12], "r²SCAN's_standard_error": 0.27, "methods'_agreement_beyond_0.05_eV": {"on_each_member's_sign": {"agree": 4, "disagree": 0}, "on_each_pair's_order": {"agree": 5, "disagree": 0, "too_close_to_tell": 1}}}, "binding_to_the_vacancy_eV": {"count": 1, "mean": {"r²SCAN": 0.56, "PBEsol": 0.55, "RPBE": 0.56}, "methods'_agreement_beyond_0.05_eV": {"on_each_member's_sign": {"agree": 1, "disagree": 0}}}, "barrier_eV": {"count": 4, "mean": {"r²SCAN": 1.28, "PBEsol": 1.23, "RPBE": 1.1}, "r²SCAN's_range": [0.62, 2.15], "r²SCAN's_standard_error": 0.33, "methods'_agreement_beyond_0.05_eV": {"on_each_member's_sign": {"agree": 4, "disagree": 0}, "on_each_pair's_order": {"agree": 6, "disagree": 0}}}, "activation_over_the_host's_own_atom_eV": {"count": 1, "mean": {"r²SCAN": -0.11, "PBEsol": -0.05, "RPBE": -0.13}, "methods'_agreement_beyond_0.05_eV": {"on_each_member's_sign": {"agree": 1, "disagree": 0}}}}}, "hops": [{"hop": 1, "cell": 1, "between_sites_of": "W", "no_binding": "The guest's places with and without the vacancy are 1.6 Å apart, so the difference between two sites might count as binding.", "barrier_eV": {"r²SCAN": 0.62, "PBEsol": 0.59, "RPBE": 0.52}, "end_over_start_eV": {"r²SCAN": -0.53, "PBEsol": -0.46, "RPBE": -0.46}, "substitution_energy_eV": {"r²SCAN": -0.97, "PBEsol": -0.85, "RPBE": -0.91}, "barrier_of_the_host's_own_atom_eV": {"r²SCAN": 1.34, "PBEsol": 1.42, "RPBE": 1.16}, "vacancy's_formation_energy_with_no_guest_eV": {"PBEsol": 0.91, "RPBE": 0.62}, "log10_of_the_hop's_rate_per_s": {"100 °C": {"r²SCAN": 4.5, "PBEsol": 4.9, "RPBE": 5.9, "spread": 1.4}, "400 °C": {"r²SCAN": 8.5, "PBEsol": 8.7, "RPBE": 9.3, "spread": 0.8}}, "host_settled_by_eV": {"r²SCAN": 0.01}, "in_r²SCAN": {"with_no_vacancy": {"distance_from_the_site_Å": 0.9, "neighbours": {"N": {"count": 2, "shortest_Å": 1.99, "mean_Å": 2.25}, "Si": {"count": 2, "shortest_Å": 2.38, "mean_Å": 2.53}, "W": {"count": 6, "shortest_Å": 2.81, "mean_Å": 2.98}}, "charge_e": -0.17, "volume_Å³": 17.0, "moment_μB": 0.0}, "at_the_start": {"neighbours": {"N": {"count": 1, "shortest_Å": 2.02, "mean_Å": 2.02}, "Si": {"count": 2, "shortest_Å": 2.42, "mean_Å": 2.44}, "W": {"count": 6, "shortest_Å": 2.8, "mean_Å": 2.94}}, "charge_e": -0.34, "volume_Å³": 18.6, "moment_μB": 0.0, "atoms_near": "N -1.92 0.57 0.30; Si 2.38 0.45 -0.08; Si -0.51 0.38 -2.37; W -2.35 -1.30 0.78; W 1.93 -1.30 1.55; W 1.17 2.07 -1.68; W -1.81 2.26 -0.53; N 0.95 0.11 2.87; W -0.51 -1.42 2.66; W -0.06 -3.06 0.63; N 0.78 -2.86 -1.21; Si 0.25 3.37 0.18; N -1.95 1.39 -2.43; N -0.74 -1.13 -3.19; W -2.48 1.17 2.17; N -2.91 -1.56 -1.30"}, "at_the_top": {"neighbours": {"N": {"count": 2, "shortest_Å": 2.05, "mean_Å": 2.31}, "Si": {"count": 2, "shortest_Å": 2.36, "mean_Å": 2.63}, "W": {"count": 6, "shortest_Å": 2.79, "mean_Å": 2.96}}, "charge_e": -0.23, "volume_Å³": 18.4, "moment_μB": 0.0}, "moving_most_across_the_top": "the guest", "at_the_end": {"neighbours": {"N": {"count": 2, "shortest_Å": 2.2, "mean_Å": 2.22}, "Si": {"count": 2, "shortest_Å": 2.39, "mean_Å": 2.42}, "W": {"count": 9, "shortest_Å": 2.82, "mean_Å": 3.0}}, "charge_e": -0.38, "volume_Å³": 16.4, "moment_μB": 0.0}, "jump_Å": 1.64, "neighbours_left_behind": 3, "other_atoms_that_moved_over_1_Å": [], "band": [[0.0, 0.0], [0.1, 0.05], [0.3, 0.33], [0.7, 0.58], [1.1, 0.14], [1.5, -0.41], [1.6, -0.55]], "moved_with_spin": false, "rise_in_the_cell's_pressure_from_start_to_top_GPa": 0.4, "estimated_change_at_a_relaxed_volume_eV": {"barrier": 0.0}}}, {"hop": 2, "cell": 1, "between_sites_of": "W", "no_binding": "Beside the vacancy the guest led to an arrangement that is lower for the host's own atom too, and that gain would count as binding.", "doubts": ["At the start, the guest lies over 1 Å from its place in the hop of the host's own atom."], "barrier_eV": {"r²SCAN": 0.95, "PBEsol": 0.93, "RPBE": 0.75}, "end_over_start_eV": {"r²SCAN": -0.99, "PBEsol": -0.85}, "substitution_energy_eV": {"r²SCAN": -0.97, "PBEsol": -0.78, "RPBE": -0.86}, "barrier_of_the_host's_own_atom_eV": {"r²SCAN": 1.41, "PBEsol": 1.29, "RPBE": 1.21}, "log10_of_the_hop's_rate_per_s": {"100 °C": {"r²SCAN": 0.1, "PBEsol": 0.4, "RPBE": 2.8, "spread": 2.7}, "400 °C": {"r²SCAN": 6.0, "PBEsol": 6.2, "RPBE": 7.5, "spread": 1.5}}, "in_r²SCAN": {"with_no_vacancy": {"distance_from_the_site_Å": 0.5, "neighbours": {"N": {"count": 2, "shortest_Å": 2.04, "mean_Å": 2.05}, "Si": {"count": 2, "shortest_Å": 2.36, "mean_Å": 2.65}, "W": {"count": 5, "shortest_Å": 2.71, "mean_Å": 3.0}}, "charge_e": -0.11, "volume_Å³": 18.4, "moment_μB": 0.0}, "at_the_start": {"neighbours": {"N": {"count": 1, "shortest_Å": 2.28, "mean_Å": 2.28}, "Si": {"count": 1, "shortest_Å": 2.48, "mean_Å": 2.48}, "W": {"count": 5, "shortest_Å": 2.52, "mean_Å": 2.89}}, "charge_e": -0.37, "volume_Å³": 20.0, "moment_μB": 0.0}, "at_the_top": {"neighbours": {"N": {"count": 2, "shortest_Å": 2.06, "mean_Å": 2.28}, "Si": {"count": 2, "shortest_Å": 2.32, "mean_Å": 2.45}, "W": {"count": 4, "shortest_Å": 2.53, "mean_Å": 3.04}}, "charge_e": -0.25, "volume_Å³": 18.7, "moment_μB": 0.0}, "moving_most_across_the_top": "the guest", "at_the_end": {"neighbours": {"N": {"count": 1, "shortest_Å": 2.07, "mean_Å": 2.07}, "Si": {"count": 4, "shortest_Å": 2.29, "mean_Å": 2.48}, "W": {"count": 4, "shortest_Å": 2.81, "mean_Å": 2.92}}, "charge_e": -0.63, "volume_Å³": 19.0, "moment_μB": 0.0}, "jump_Å": 2.86, "neighbours_left_behind": 4, "other_atoms_that_moved_over_1_Å": [], "band": [[0.0, 0.0], [0.5, 0.3], [1.3, 0.52], [1.6, 0.44], [1.8, 0.44], [1.9, 0.75], [1.9, 0.8], [2.3, 1.01], [2.8, 0.24], [2.9, -0.66], [2.9, -0.8]], "other_bands'_tops_eV": ["1.35"], "moved_with_spin": false, "rise_in_the_cell's_pressure_from_start_to_top_GPa": 0.92, "estimated_change_at_a_relaxed_volume_eV": {"barrier": 0.02}}}, {"hop": 3, "cell": 2, "between_sites_of": "W", "barrier_eV": {"r²SCAN": 1.38, "PBEsol": 1.26, "RPBE": 1.03}, "end_over_start_eV": {"r²SCAN": 0.04, "PBEsol": -0.16, "RPBE": -0.12}, "substitution_energy_eV": {"r²SCAN": -0.34, "PBEsol": -0.15, "RPBE": -0.35}, "binding_to_the_vacancy_eV": {"r²SCAN": 0.56, "PBEsol": 0.55, "RPBE": 0.56}, "activation_over_the_host's_own_atom_eV": {"r²SCAN": -0.11, "PBEsol": -0.05, "RPBE": -0.13}, "barrier_of_the_host's_own_atom_eV": {"r²SCAN": 0.93, "PBEsol": 0.76, "RPBE": 0.6}, "vacancy's_formation_energy_with_no_guest_eV": {"r²SCAN": 1.03, "PBEsol": 1.45, "RPBE": 1.05}, "log10_of_the_hop's_rate_per_s": {"100 °C": {"r²SCAN": -5.8, "PBEsol": -4.2, "RPBE": -1.0, "spread": 4.8}, "400 °C": {"r²SCAN": 2.8, "PBEsol": 3.7, "RPBE": 5.4, "spread": 2.6}}, "in_r²SCAN": {"with_no_vacancy": {"distance_from_the_site_Å": 0.5, "neighbours": {"N": {"count": 1, "shortest_Å": 2.24, "mean_Å": 2.24}, "Si": {"count": 3, "shortest_Å": 2.35, "mean_Å": 2.45}, "W": {"count": 9, "shortest_Å": 2.62, "mean_Å": 3.06}}, "charge_e": -0.68, "volume_Å³": 16.7, "moment_μB": 0.0}, "at_the_start": {"neighbours": {"N": {"count": 1, "shortest_Å": 2.21, "mean_Å": 2.21}, "Si": {"count": 3, "shortest_Å": 2.35, "mean_Å": 2.4}, "W": {"count": 8, "shortest_Å": 2.81, "mean_Å": 3.13}}, "charge_e": -0.64, "volume_Å³": 18.1, "moment_μB": 0.0, "atoms_near": "N -0.15 1.61 -1.51; Si 2.30 0.01 0.49; Si 0.86 -1.34 -1.76; Si -2.45 -0.25 0.25; W -1.47 0.35 -2.38; N 0.93 0.56 2.62; W 0.40 2.24 1.78; W -1.53 -2.09 -1.44; W -1.15 2.90 -0.52; W 0.78 -3.07 0.12; W 1.24 1.02 -2.79; N 2.80 1.67 0.63; W 1.37 -1.40 2.79; W -2.36 1.90 1.61; N 0.77 3.40 0.20; W -1.02 0.33 3.37"}, "at_the_top": {"neighbours": {"N": {"count": 1, "shortest_Å": 2.41, "mean_Å": 2.41}, "Si": {"count": 1, "shortest_Å": 2.3, "mean_Å": 2.3}, "W": {"count": 7, "shortest_Å": 2.69, "mean_Å": 2.97}}, "charge_e": -0.46, "volume_Å³": 18.1, "moment_μB": 0.0, "atoms_near": "Si -1.88 0.75 -1.09; N -1.04 -0.62 2.08; N 1.73 1.29 1.46; W -0.15 1.12 2.45; W 2.15 -0.67 1.66; W 1.52 -2.13 -1.01; W -0.76 -1.30 -2.55; W -2.76 -0.05 1.41; Si 2.65 0.95 -1.33; Si -0.72 -3.08 -0.53; W 1.13 2.93 0.66; W -1.63 2.74 0.58; Si 1.49 -0.43 -2.98; N 2.58 -2.36 0.69"}, "moving_most_across_the_top": "the guest", "at_the_end": {"neighbours": {"N": {"count": 1, "shortest_Å": 2.03, "mean_Å": 2.03}, "Si": {"count": 3, "shortest_Å": 2.4, "mean_Å": 2.57}, "W": {"count": 7, "shortest_Å": 2.77, "mean_Å": 2.93}}, "charge_e": -0.6, "volume_Å³": 17.7, "moment_μB": 0.0}, "jump_Å": 2.76, "neighbours_left_behind": 8, "other_atoms_that_moved_over_1_Å": [], "band": [[0.0, 0.0], [0.1, 0.04], [0.5, 0.08], [0.6, 0.34], [0.9, 0.61], [1.6, 1.37], [2.2, 0.59], [2.5, 0.16], [2.8, 0.05]], "moved_with_spin": false, "rise_in_the_cell's_pressure_from_start_to_top_GPa": 0.76, "estimated_change_at_a_relaxed_volume_eV": {"barrier": 0.0}}}, {"hop": 4, "cell": 3, "between_sites_of": "W", "no_binding": "Beside the vacancy the guest led to an arrangement that is lower for the host's own atom too, and that gain would count as binding.", "doubts": ["Some of these results are doubtful; see the notes after them."], "barrier_eV": {"r²SCAN": 2.15, "PBEsol": 2.14, "RPBE": 2.09}, "end_over_start_eV": {"r²SCAN": 1.55, "PBEsol": 1.77, "RPBE": 1.61}, "substitution_energy_eV": {"r²SCAN": 0.12, "PBEsol": 0.18, "RPBE": 0.1}, "barrier_of_the_host's_own_atom_eV": {"r²SCAN": 2.19, "PBEsol": 2.25, "RPBE": 2.16}, "log10_of_the_hop's_rate_per_s": {"100 °C": {"r²SCAN": -16.1, "PBEsol": -16.0, "RPBE": -15.3, "spread": 0.8}, "400 °C": {"r²SCAN": -2.9, "PBEsol": -2.9, "RPBE": -2.5, "spread": 0.4}}, "in_r²SCAN": {"with_no_vacancy": {"distance_from_the_site_Å": 0.1, "neighbours": {"N": {"count": 2, "shortest_Å": 2.08, "mean_Å": 2.21}, "Si": {"count": 2, "shortest_Å": 2.43, "mean_Å": 2.5}, "W": {"count": 7, "shortest_Å": 2.75, "mean_Å": 2.91}}, "charge_e": -0.38, "volume_Å³": 16.3, "moment_μB": 0.0}, "at_the_start": {"neighbours": {"N": {"count": 1, "shortest_Å": 2.15, "mean_Å": 2.15}, "Si": {"count": 3, "shortest_Å": 2.34, "mean_Å": 2.57}, "W": {"count": 6, "shortest_Å": 2.65, "mean_Å": 2.88}}, "charge_e": -0.78, "volume_Å³": 17.5, "moment_μB": 0.0, "atoms_near": "N -0.72 -0.36 1.99; Si 0.72 -2.23 -0.03; Si 1.60 0.63 -1.67; W -1.03 1.37 -2.02; W 2.59 0.08 0.65; W 0.70 0.65 2.67; W -1.01 2.68 0.66; Si 1.45 2.59 0.14; W -2.54 -0.68 -1.56; W 0.29 -1.72 -2.56; Si -2.35 -0.87 1.92; N -3.11 -0.34 0.44; N 2.18 -2.14 1.09; N -0.65 -3.32 0.10"}, "at_the_top": {"neighbours": {"N": {"count": 3, "shortest_Å": 2.02, "mean_Å": 2.26}, "Si": {"count": 2, "shortest_Å": 2.25, "mean_Å": 2.31}, "W": {"count": 2, "shortest_Å": 2.52, "mean_Å": 2.62}}, "charge_e": -0.41, "volume_Å³": 18.3, "moment_μB": 0.0}, "moving_most_across_the_top": "the guest", "at_the_end": {"neighbours": {"N": {"count": 2, "shortest_Å": 2.06, "mean_Å": 2.09}, "Si": {"count": 1, "shortest_Å": 2.31, "mean_Å": 2.31}, "W": {"count": 6, "shortest_Å": 2.61, "mean_Å": 2.97}}, "charge_e": -0.08, "volume_Å³": 16.6, "moment_μB": 0.0}, "jump_Å": 2.68, "neighbours_left_behind": 6, "other_atoms_that_moved_over_1_Å": ["N 1.4", "N 1.2"], "band": [[0.0, 0.0], [0.1, 0.39], [0.2, 0.66], [0.3, 0.98], [0.3, 1.33], [0.7, 1.64], [1.3, 2.17], [1.9, 2.11], [2.3, 1.71], [2.5, 1.61], [2.7, 1.55]], "moved_with_spin": false, "rise_in_the_cell's_pressure_from_start_to_top_GPa": 0.77, "estimated_change_at_a_relaxed_volume_eV": {"barrier": 0.01}}, "notes_on_the_results": {"doubts": ["At the start, a host atom lies over 1 Å from its place in the hop of the host's own atom."]}}], "run_times": ["r²SCAN relaxations and elastic bands in our DFT code, for a hop into a vacancy, 8 runs (111 atoms): 26 to 151 s each on one H200.", "searches for lower electronic states, and single points in r²SCAN, PBEsol and RPBE, in our DFT code, 15 runs (111 to 112 atoms): 28 to 100 s each on one H200.", "a search for paths on the learned potential PET-MAD-S 1.6, 4 runs (111 atoms): 595 to 816 s each on 4 vCPUs (AMD EPYC).", "r²SCAN relaxations in our DFT code, of a guest on the host's site, 4 runs (112 atoms): 133 to 317 s each on 8 vCPUs (AMD EPYC, Intel Xeon).", "r²SCAN relaxation of an element's crystal in our DFT code, 2 runs (1 atoms): 9 s each on 8 vCPUs (AMD EPYC).", "PBEsol relaxation of an element's crystal in our DFT code, 2 runs (1 atoms): 7 s each on 8 vCPUs (AMD EPYC).", "RPBE relaxation of an element's crystal in our DFT code, 2 runs (1 atoms): 8 to 9 s each on 8 vCPUs (AMD EPYC).", "searches for lower electronic states, and single points in r²SCAN, PBEsol and RPBE, in our DFT code (112 atoms): 30 s on one H100."]}